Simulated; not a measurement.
{"formula": "K3InPa2Te6", "space_group": "C2/m", "property": "a calculation that gave no result", "of": {"calculation": "the spins' linear response", "settings": {"transition": "Néel", "functional": "r2SCAN"}}, "method": {"name": "the spins' linear response, for the crystal as relaxed in r²SCAN+rVV10", "program": "dft"}, "notes": ["The remaining notes are on the crystal's structure and ground state.", "Few compounds of Pa have been made, so a missing competing phase is likelier than usual.", "A partly filled 5f shell has several states in r²SCAN, and a calculation can end in one that is up to 0.1 eV per atom above the lowest, with another gap and another ranking of the magnetic orders.", "With moments on an open 5f shell, the gap in r²SCAN+rVV10 was typically one to two thirds of HSE06's in our tests, both without spin–orbit coupling, which may narrow them.", "r²SCAN+rVV10 can choose the wrong magnetic order, or give one to a crystal that really has none."], "caution": "The crystal's structure or ground state is in some doubt; see the notes after the results.", "structure": {"cell": {"a": 20.594, "b": 4.578, "c": 9.75, "beta": 103.64}, "sites": [["K", "2a", 0, 0, 0], ["K", "4i", 0.3454, 0, 0.6602], ["In", "2c", 0, 0, 0.5], ["Pa", "4i", 0.3343, 0, 0.1658], ["Te", "4i", 0.1704, 0, 0.623], ["Te", "4i", 0.1751, 0, 0.0643], ["Te", "4i", 0.481, 0, 0.2478]], "relaxed_in": "r²SCAN+rVV10", "starting_structure": "a calculated one from the Alexandria database"}, "ground_state": {"method": "r²SCAN+rVV10", "program": "dft", "energy_above_hull_meV_per_atom": 42, "magnetic_order": "antiferromagnetic"}, "notes_on_the_results": {"notes": ["The calculation in r²SCAN gave no ordering temperature. The order doesn't hold on the finer mesh, since some of its spins turn over, so there are no values.", "The remaining notes are on the crystal's structure and ground state.", "The ground state's moments on protactinium are the spins alone, without the orbital moments that spin–orbit coupling brings. The real moments on protactinium, and their order, may be quite different, or they may vanish.", "The ground state's band edges weren't searched for again with spin–orbit coupling, so its gap with that may be too wide."]}, "run_times": {"this_calculation": ["r²SCAN single point (24 atoms, 18 k-points, spin-polarised, light settings): 64 s on 16 vCPUs (Intel Xeon).", "r²SCAN single point with exchange couplings (24 atoms, 36 k-points, spin-polarised): 35 min on 32 vCPUs (Intel Xeon).", "Together these used 19 vCPU-hours."]}}